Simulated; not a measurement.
{"formula": "SmVO4", "space_group": "I4_1/amd", "property": "elastic stiffness", "method": {"name": "r²SCAN, from the stresses under strains of about 1% with the atoms relaxed, at 0 K", "program": "our DFT code", "known_error": "In our tests of r²SCAN on semiconductors and insulators without moments, the bulk modulus was typically 6% from the measured one (167 crystals), and the shear modulus 4%, mostly too high (57)."}, "notes": ["The constants are the independent ones, in Voigt's notation, with x along a and y in the plane of a and b.", "The first three moduli are a polycrystal's, as Hill's means of Reuss's and Voigt's bounds, and they give the sound speeds and the Debye temperature. The hydrostatic bulk modulus is a single crystal's, in the limit of zero pressure. The minimum conductivity is Cahill's estimate of what vibrations alone would carry in the same solid fully disordered, at high temperature, and isn't the crystal's.", "An elastically stable crystal can still have unstable vibrations.", "With 4f held in the core, any softening from those electrons' order or their response to a strain is left out. In our tests on 19 such crystals of trivalent lanthanides, eight of them elements, the bulk modulus was typically 4% from the measured one.", "The remaining notes are on the crystal's structure and ground state.", "Sm is calculated as trivalent, with its 4f electrons held in the core, so their moment and levels are left out. Its PAW file is pslibrary's, regenerated with an added f projector that was set by agreement with VASP.", "Sm's empty 4f level may really lie below the conduction band, and narrow the gap.", "The gap in r²SCAN is usually too narrow, unless a real 4f level lies inside it."], "caution": "Some of these results are doubtful; see the notes after them.", "structure": {"origin_choice": 2, "cell": {"a": 7.271, "c": 6.369}, "sites": [["Sm", "4a", 0, 0.75, 0.125], ["V", "4b", 0, 0.25, 0.375], ["O", "16h", 0, 0.069, 0.204]], "relaxed_in": "r²SCAN", "starting_structure": "a measured one from the Crystallography Open Database"}, "values": {"bulk_modulus_GPa": 134, "shear_modulus_GPa": 47.2, "young_modulus_GPa": 127, "poisson_ratio": 0.34, "elastically_stable": true, "elastic_constants_GPa": {"C11": 243, "C12": 43.3, "C13": 84.7, "C33": 318, "C44": 44.8, "C66": 12.6}, "density_g_per_cm3": 5.23, "hydrostatic_bulk_modulus_GPa": 132, "bulk_modulus_bounds_GPa": [132, 137], "shear_modulus_bounds_GPa": [34.6, 59.9], "universal_anisotropy_index": 3.7, "bulk_over_shear_modulus": 2.84, "young_moduli_along_x_y_z_GPa": [219, 219, 267], "linear_compressibilities_along_x_y_z_per_TPa": [3.04, 3.04, 1.53], "longitudinal_sound_speed_km_per_s": 6.14, "transverse_sound_speed_km_per_s": 3.0, "mean_sound_speed_km_per_s": 3.37, "debye_temperature_K": 417, "minimum_lattice_thermal_conductivity_W_per_m_K": 1.2}, "measured": ["The measured bulk modulus is 129 GPa, at room temperature, by x-ray diffraction under pressure (quoted by Errandonea and Garg, arXiv:1805.12418, 2018).", "A bulk modulus that is fitted to volumes under pressure depends on how fast the fit lets it rise with pressure, and can be off by several per cent. At room temperature it also tends to lie below its value at 0 K.", "Measured: bulk modulus 129 GPa (powder, high-pressure X-ray diffraction in methanol-ethanol-water)."], "ground_state": {"method": "r²SCAN", "program": "our DFT code", "energy_above_hull_meV_per_atom": 0, "magnetic_order_without_4f_moments": "none"}, "notes_on_the_results": {"notes": ["The crystal is so anisotropic that its polycrystal's shear modulus, and what follows from that, is only a rough guide."]}, "run_times": {"this_property": ["Our DFT code, r²SCAN relaxation in a fixed cell for the elastic constants, 4 runs (12 atoms, 5×5×5 k-mesh): from 11 s to 15 s (both of those: 5 steps) on 16 vCPUs (AMD EPYC), summing to 49 s."]}}